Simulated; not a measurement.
{"formula": "Ca2Pd4GaGe3", "space_group": "P-4m2", "property": "orbital make-up of the electronic states", "method": {"name": "r²SCAN, with Löwdin's projections of the states", "program": "our DFT code", "known_error": "In our tests on 61 crystals, our DFT code and VASP agreed within 0.05 eV on a centre and 1 point on a share nine times in ten, but another choice of orbitals often changes a share by 10 to 60% of itself, and typically moves a centre by 0.1 eV, or by 0.3 for an early metal's d and 0.7 for a metal's p."}, "notes": ["Our DFT code projects the states on free atoms' orbitals, made orthogonal by Löwdin's method, and our own script averages over energy, so counts and shares are approximate.", "A shell's centre is the mean energy of the middle 80% of its filled states, over all its element's atoms, and its marks are the means around their 10% and 90% points. Its count includes its share of the bonds, so a formally empty shell has one too.", "Energies are from the Fermi level, and states are counted down to −12 eV, or −17 for Ga 4s, Ga 4p, Ge 4s and Ge 4p. A shell may have gaps between its marks, so its centre is a mean and needn't be a level. Weight in a distant band can pull a mark far out, and the centre too.", "Densities of states are of both spins, and are converged to about 5%, except beside narrow peaks and in dips. Those at the Fermi level are averaged over about 0.1 eV, so beside a steep edge they take in its tail.", "The rest of the states lies in shells that aren't named, such as most elements' outer s, or in no orbital, as between the atoms. Most metals' empty p shells aren't projected on, so their neighbours' counts and shares take in part of that weight.", "The empty d shell of Ca is projected on for the shares, and not for the counts.", "The d shell of Ca is wide enough to take in part of the neighbours' states, so its weight at the Fermi level can be too high."], "structure": {"cell": {"a": 4.252, "c": 10.349}, "sites": [["Ca", "2g", 0, 0.5, 0.2509], ["Pd", "1a", 0, 0, 0], ["Pd", "1b", 0.5, 0.5, 0], ["Pd", "2g", 0, 0.5, 0.6336], ["Ga", "1c", 0.5, 0.5, 0.5], ["Ge", "1d", 0, 0, 0.5], ["Ge", "2g", 0, 0.5, 0.8711]], "relaxed_in": "r²SCAN", "starting_structure": "a calculated one from the Alexandria database"}, "values": {"filled_shells": {"Pd 4d": {"electrons_per_atom": 9.3, "centre_eV": -3.67, "lower_mark_eV": -5.1, "upper_mark_eV": -2.1}, "Ga 4s": {"electrons_per_atom": 1.3, "centre_eV": -6.46, "lower_mark_eV": -9.2, "upper_mark_eV": -1.5}, "Ga 4p": {"electrons_per_atom": 2.3, "centre_eV": -3.14, "lower_mark_eV": -8.0, "upper_mark_eV": -0.3}, "Ge 4s": {"electrons_per_atom": 1.5, "centre_eV": -8.9, "lower_mark_eV": -10.2, "upper_mark_eV": -2.6}, "Ge 4p": {"electrons_per_atom": 3.1, "centre_eV": -3.2, "lower_mark_eV": -5.5, "upper_mark_eV": -0.4}}, "states_at_the_fermi_level_per_eV_per_atom": 0.47, "mean_states_per_eV_per_atom_in_ranges_from_the_fermi_level": {"−1.5 to 0 eV": 0.44, "−0.3 to 0 eV": 0.52, "0 to 0.3 eV": 0.45, "0 to 1.5 eV": 0.39}, "shares_at_the_fermi_level_percent": {"Ge 4p": 35, "Pd 4d": 24, "Ca 3d": 17, "Ga 4p": 10, "Ge 4s": 3, "Ga 4s": 1, "the rest": 8}, "states_at_the_fermi_level_per_eV_per_atom_of_its_element": {"Ca 3d": 0.4, "Pd 4d": 0.29, "Ga 4s": 0.052, "Ga 4p": 0.49, "Ge 4s": 0.049, "Ge 4p": 0.56}}, "ground_state": {"method": "r²SCAN", "program": "our DFT code", "energy_above_hull_meV_per_atom": 29, "magnetic_order": "none"}, "notes_on_the_results": {"notes": ["Within 1.5 eV of the Fermi level the density of states, per eV and atom and averaged over about 0.1 eV, is highest (0.63) at −0.45 eV. Within 1.5 eV of the Fermi level it is lowest (0.32) at +1.25 eV."]}, "run_times": {"this_property": ["Our DFT code, r²SCAN single point with density of states, 2 runs (10 atoms, 256 k-points, 1,792-point k-mesh for the density of states): 25 to 31 s each on 16 vCPUs (AMD EPYC).", "Of these, the runs added for the analysis of the shells (methods run: r²SCAN) used 6.7 vCPU-minutes.", "Of these, the runs added for the analysis of the Fermi level (methods run: r²SCAN) used 8.3 vCPU-minutes.", "A calculation may also rest on runs that weren't added for it."]}}